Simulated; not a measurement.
{"formula": "Mn3FeSn2(PO4)6", "space_group": "P1", "property": "refractive index and optical absorption", "method": {"name": "r²SCAN+U by independent particles, moved to HSE06's gap, without excitons, local fields, phonons or spin–orbit coupling", "program": "dft", "known_error": "We have no test on magnets, and in our tests on 54 other crystals with direct gaps over 1.2 eV, it missed the refractive index measured below the gap by 3% on average."}, "notes": ["HSE06 can hold up moments and open a false gap in a compound that is really a metal, as many with one d electron or a mixed valence are.", "The onsets share the error of HSE06's gap. In our tests on 44 magnetic insulators of 3d metals, HSE06 missed the measured gap, mostly an edge of absorption, by 0.7 eV on average, and was usually too wide.", "Coordinates of k are in the reciprocal axes of the conventional cell.", "The remaining notes are on the crystal's structure and ground state.", "In our tests on oxides, the gap in r²SCAN with a U missed measured ones by 0.5 eV on average, and was about as often too wide as too narrow.", "r²SCAN+U can choose the wrong magnetic order, or give one to a crystal that really has none.", "With a U, an order of the d orbitals can distort a crystal far more than it really does."], "caution": "Some of these results are doubtful; see the notes after them.", "structure": {"cell": {"a": 8.388, "b": 8.443, "c": 8.511, "alpha": 61.75, "beta": 62.19, "gamma": 62.35}, "sites": [["Mn", "1a", 0, 0, 0], ["Mn", "1a", 0.1825, 0.2035, 0.182], ["Mn", "1a", 0.4858, 0.5003, 0.4937], ["Fe", "1a", 0.6892, 0.7024, 0.69], ["Sn", "1a", 0.3391, 0.3499, 0.3409], ["Sn", "1a", 0.8407, 0.8522, 0.8445], ["P", "1a", 0.093, 0.7931, 0.403], ["P", "1a", 0.2875, 0.6016, 0.8923], ["P", "1a", 0.4021, 0.1019, 0.7824], ["P", "1a", 0.59, 0.8986, 0.2962], ["P", "1a", 0.7836, 0.4106, 0.0893], ["P", "1a", 0.8837, 0.3063, 0.5938], ["O", "1a", 0.0286, 0.8166, 0.2541], ["O", "1a", 0.086, 0.2948, 0.4446], ["O", "1a", 0.0857, 0.7554, 0.91], ["O", "1a", 0.1598, 0.9466, 0.3666], ["O", "1a", 0.2512, 0.0368, 0.8075], ["O", "1a", 0.251, 0.5898, 0.424], ["O", "1a", 0.2764, 0.4541, 0.0954], ["O", "1a", 0.3206, 0.5218, 0.7523], ["O", "1a", 0.3723, 0.1625, 0.935], ["O", "1a", 0.4228, 0.2607, 0.5796], ["O", "1a", 0.4389, 0.0997, 0.2843], ["O", "1a", 0.4418, 0.6811, 0.8387], ["O", "1a", 0.5124, 0.7449, 0.3462], ["O", "1a", 0.5781, 0.4271, 0.235], ["O", "1a", 0.606, 0.9491, 0.7568], ["O", "1a", 0.6721, 0.8542, 0.4429], ["O", "1a", 0.7317, 0.3512, 0.517], ["O", "1a", 0.7362, 0.9147, 0.0938], ["O", "1a", 0.7595, 0.6153, 0.9346], ["O", "1a", 0.8328, 0.2576, 0.0176], ["O", "1a", 0.8366, 0.4562, 0.6717], ["O", "1a", 0.8991, 0.1033, 0.7422], ["O", "1a", 0.9247, 0.3894, 0.164], ["O", "1a", 0.9394, 0.7704, 0.6047]], "relaxed_in": "r²SCAN+U (U = 1.7 eV on Mn and 2.5 eV on Fe)", "starting_structure": "a calculated one from the Alexandria database"}, "values": {"refractive_index_at_long_wavelengths": 1.94, "electronic_permittivity": 3.75, "refractive_index_at_589_nm": 1.34, "refractive_index_at_589_nm_by_polarisation": {"at 56° from b": 0.99, "at 3° from a": 1.09, "at 43° from c": 1.8}, "birefringence_at_long_wavelengths": 0.239, "birefringence_at_589_nm": 0.809, "abbe_number": null, "onset_of_direct_absorption_at_1_per_μm_eV": 1.53, "onset_above_band_gap_eV": 0.08, "onset_of_direct_absorption_at_10_per_μm_eV": 1.57, "direct_absorption_at_589_nm_per_μm": 1.6, "efficiency_of_an_ideal_solar_cell_0.5_μm_thick_by_direct_absorption_percent": 24.9}, "ground_state": {"method": "r²SCAN+U", "program": "dft", "energy_above_hull_meV_per_atom": 97, "magnetic_order": "ferrimagnetic"}, "notes_on_the_results": {"notes": ["Every transition is moved up by 1.05 eV, which makes the least direct gap 1.53 eV, as in HSE06. The band gap in HSE06 is 1.45 eV, and without phonons nothing is absorbed between the two.", "The transition across r²SCAN+U's least direct gap, at a point near k = (0.04, −0.15, 0.24), is weak: its Kane energy 2|p|²/m is 0.07 eV, as a mean over polarisations. No transition at that point up to 3.0 eV higher has a mean Kane energy of 1 eV. But absorption is strong just above that gap, so the transition across the least direct gap doesn't describe the edge.", "The polarisations' onsets lie close together: their spread, from where one reaches 1 per μm to where all do, is 0.07 eV.", "Up to 9 eV, the mean ε₂, smoothed by 0.1 eV, has 5 peaks, of which the lowest in energy and the most prominent are 3.5 at 1.7 eV, 0.63 at 2.8 eV, 0.97 at 3.6 eV and 1.5 at 7.2 eV.", "Light of 589 nm lies above the direct gap, so the index there is the real part of a complex one, which we haven't tested and which can change fast with the wavelength. The mean index rises by 0.2649 from 656 to 486 nm, for an Abbe number of 1.3, which doesn't count, since the crystal absorbs at or near those wavelengths.", "Sunlight (AM1.5G) offers 31.0 mA/cm² above the band gap of 1.45 eV, of which a film 500 nm thick on a mirror, with no reflection at its front, absorbs 23.7 by direct transitions. With only the radiative loss of a perfect absorber with that gap, a film's efficiency would be 24.9%. That is as uncertain as the absorption near the edge.", "The shift exceeds the gap that it corrects, so the strength of the absorption near the edge is uncertain. Where that absorption is strong, the index is uncertain too, even at long wavelengths. In a magnet one shift for all transitions is crude, and those within an ion's own shell, which colour many such crystals, are missing.", "The remaining notes are on the crystal's structure and ground state.", "The crystal's relaxation began in space group R3 with 36 atoms in the primitive cell, and didn't keep that symmetry."]}, "run_times": {"this_property": ["HSE06 single point with band energies (36 atoms, 3×3×3 k-mesh, bands at 9 k-points, spin-polarised): 1.9 min on 32 vCPUs (AMD EPYC).", "r²SCAN+U single point with independent-particle optics (36 atoms, 90 k-points, 45-point k-mesh for the optics, 256 bands, k·p interpolation between the k-points, spin-polarised): 4.2 min on 16 vCPUs (AMD EPYC).", "r²SCAN+U single point with independent-particle optics (36 atoms, 90 k-points, 1 k-point for the optics, 61 empty bands, spin-polarised): 3.7 min on 16 vCPUs (AMD EPYC).", "Together these used 3.1 vCPU-hours."]}}